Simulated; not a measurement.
{"formula": "C16H14FeN2O4S", "space_group": "P-1", "property": "relaxed structure and formation energy", "method": {"name": "r²SCAN+rVV10", "program": "dft", "known_error": "On molecular and organic crystals with hydrogen in our tests, none with a Hubbard U, it put 14 formation energies 0.1 eV per atom below their measured enthalpies, and made volumes 5% too small, on average. Its competing phases and elements may have used any of our builds. Put on one zero, their energies agreed within 0.13 meV per atom in nine of ten, but about one magnetic run in fifty ended in another state."}, "notes": ["The hull is built from a list of measured and predicted phases of these elements, in the same method. Most of those were relaxed by a learned potential and then loosely by DFT, which in a few left the potential's cell as it was.", "In our tests the cohesive energies of 22 transition metals missed by 0.4 eV per atom on average, and a compound carries its elements' errors in proportion.", "The formation energy leaves out zero-point energy, which matters with so much hydrogen.", "The cohesive energy is relative to free atoms, and not to free molecules.", "An organic compound can lie far above the hull and still keep, since its bonds change only over high barriers.", "The groups are judged by their atoms' distances, and leave out bonds to metals.", "A label such as N1 counts that element's sites, in the structure's order.", "Our list of phases has no other structure of this formula, so none was compared.", "In a crystal of molecules, the gap in r²SCAN+rVV10 was typically 35 to 45% narrower than by G₀W₀ in our tests."], "structure": {"cell": {"a": 7.627, "b": 8.416, "c": 12.461, "alpha": 89.09, "beta": 78.57, "gamma": 80.16}, "sites": [["N", "2i", 0.1969, 0.1992, 0.0997], ["N", "2i", 0.2112, 0.5042, 0.6594], ["H", "2i", -0.0183, 0.4532, 0.3011], ["H", "2i", 0.0321, 0.5528, 0.1409], ["H", "2i", 0.0357, 0.3122, 0.585], ["H", "2i", 0.1213, 0.8572, 0.0295], ["H", "2i", 0.1667, 0.3563, 0.4571], ["H", "2i", 0.2563, 0.5547, 0.1557], ["H", "2i", 0.2258, 0.1716, 0.5216], ["H", "2i", 0.273, 0.6306, 0.3835], ["H", "2i", 0.3119, 0.499, 0.9356], ["H", "2i", 0.3173, 0.8379, 0.085], ["H", "2i", 0.3354, -0.003, 0.8604], ["H", "2i", 0.3903, 0.2698, 0.7993], ["H", "2i", 0.4227, 0.3865, 0.2703], ["H", "2i", 0.461, 0.7812, 0.4743], ["Fe", "2i", 0.0852, 0.1618, 0.2501], ["C", "2i", 0.0475, 0.8664, 0.6217], ["C", "2i", 0.0806, 0.9509, 0.1969], ["C", "2i", 0.1555, 0.4757, 0.1568], ["C", "2i", 0.1726, 0.2995, 0.5363], ["C", "2i", 0.1924, 0.9213, 0.0786], ["C", "2i", 0.2214, 0.3482, 0.0686], ["C", "2i", 0.237, 0.0746, 0.0279], ["C", "2i", 0.2945, 0.3776, 0.9604], ["C", "2i", 0.2877, 0.0819, 0.2924], ["C", "2i", 0.3076, 0.0969, 0.9184], ["C", "2i", 0.2915, 0.3768, 0.5933], ["C", "2i", 0.3097, 0.5875, 0.7089], ["C", "2i", 0.3365, 0.2503, 0.8848], ["C", "2i", 0.4189, 0.5923, 0.3717], ["C", "2i", 0.4775, 0.3234, 0.5775], ["C", "2i", 0.4984, 0.5425, 0.6931], ["O", "2i", 0.009, 0.8429, 0.2412], ["O", "2i", 0.1187, 0.4044, 0.261], ["O", "2i", 0.1395, 0.885, 0.5393], ["O", "2i", 0.4164, 0.0255, 0.3234], ["S", "2i", 0.1991, 0.749, 0.7968]], "relaxed_in": "r²SCAN+rVV10", "before_relaxation": {"source": "a measured one from the Crystallography Open Database", "space_group": "P-1", "cell": {"a": 7.835, "b": 8.626, "c": 12.827, "alpha": 89.43, "beta": 78.61, "gamma": 78.07}, "sites": [["N", "2i", 0.1969, 0.2002, 0.0989], ["N", "2i", 0.2189, 0.5037, 0.6673], ["H", "2i", 0.0081, 0.434, 0.2933], ["H", "2i", 0.0446, 0.5424, 0.1433], ["H", "2i", 0.1001, 0.2694, 0.6025], ["H", "2i", 0.1248, 0.8848, 0.0343], ["H", "2i", 0.1432, 0.3639, 0.4989], ["H", "2i", 0.2415, 0.5351, 0.1557], ["H", "2i", 0.2664, 0.2005, 0.5135], ["H", "2i", 0.2942, 0.6131, 0.3748], ["H", "2i", 0.3044, 0.4727, 0.9442], ["H", "2i", 0.307, 0.8505, 0.0724], ["H", "2i", 0.3312, 0.015, 0.8725], ["H", "2i", 0.3743, 0.265, 0.8198], ["H", "2i", 0.4427, 0.3917, 0.2698], ["H", "2i", 0.4519, 0.7553, 0.4582], ["Fe", "2i", 0.087, 0.1654, 0.2453], ["C", "2i", 0.0412, 0.8649, 0.6288], ["C", "2i", 0.096, 0.9547, 0.1926], ["C", "2i", 0.1518, 0.4724, 0.1562], ["C", "2i", 0.1939, 0.2957, 0.5495], ["C", "2i", 0.1966, 0.9276, 0.0756], ["C", "2i", 0.2171, 0.3457, 0.0693], ["C", "2i", 0.2371, 0.0778, 0.0279], ["C", "2i", 0.2865, 0.3725, 0.9646], ["C", "2i", 0.291, 0.0856, 0.2876], ["C", "2i", 0.3037, 0.0991, 0.9219], ["C", "2i", 0.306, 0.379, 0.6018], ["C", "2i", 0.3092, 0.5891, 0.715], ["C", "2i", 0.3289, 0.2484, 0.8907], ["C", "2i", 0.4174, 0.5822, 0.365], ["C", "2i", 0.4888, 0.3325, 0.5856], ["C", "2i", 0.4945, 0.5482, 0.6986], ["O", "2i", 0.0406, 0.846, 0.2366], ["O", "2i", 0.1151, 0.4044, 0.2573], ["O", "2i", 0.127, 0.8863, 0.5492], ["O", "2i", 0.4151, 0.0293, 0.3174], ["S", "2i", 0.1917, 0.7478, 0.8018]]}}, "values": {"formation_energy_eV_per_atom": -0.215, "energy_above_hull_meV_per_atom": 234, "cohesive_energy_eV_per_atom": 5.08, "band_gap_eV": 2.48, "gap_is_direct": false, "least_direct_gap_eV": 2.51, "density_g_per_cm3": 1.66, "volume_Å3_per_atom": 10.16, "magnetic_order": "none", "covalent_groups_of_non_metals_per_formula_unit": {"C8H8NO2": 1, "C6H6NS": 1, "CO": 2}, "dimensions_of_bonding": 0, "is_polar": false, "nearest_neighbours_Å": {"H–C": 1.08, "H–O": 1.08, "C–O": 1.15, "N–C": 1.34, "C–S": 1.75, "Fe–C": 1.75}, "neighbours": {"N1": "2 C at 1.34 Å (122° apart) and 1 Fe at 1.94 Å", "N2": "2 C at 1.34 and 1.35 Å (C–N–C 121°) and 1 H at 1.44 Å", "H1": "1 O at 1.08 Å and 1 N at 1.44 Å", "H2, H3, H4, H5, H6, H7, H8, H9, H10, H11, H12, H13 and H14": "1 C at 1.08 to 1.10 Å", "Fe": "3 C (2 at 1.75 and 1 at 1.91 Å), 1 N at 1.94 Å, 1 O at 2.11 Å and 1 S at 2.35 Å [FeC₃NOS octahedron, uneven bonds, angles 79 to 102°]", "C1 and C9": "1 O at 1.15 Å and 1 Fe at 1.75 Å (O–C–Fe 177 to 178°)", "C2": "1 O at 1.21 Å, 1 C at 1.55 Å (O–C–C 118°) and 1 Fe at 1.91 Å", "C3": "2 H at 1.10 Å (106° apart), 1 O at 1.42 Å and 1 C at 1.50 Å (O–C–C 111°)", "C4": "3 H (2 at 1.09 and 1 at 1.10 Å) and 1 C at 1.49 Å", "C5": "2 H at 1.10 Å (106° apart) and 2 C at 1.49 and 1.55 Å (C–C–C 111°)", "C6, C7 and C11": "1 N at 1.34 Å and 2 C at 1.39 to 1.50 Å", "C8, C10, C13, C14, C15 and C16": "1 H at 1.08 to 1.09 Å and 2 C at 1.38 to 1.40 Å (C–C–C 119 to 120°)", "C12": "1 N at 1.35 Å, 1 C at 1.40 Å (N–C–C 121°) and 1 S at 1.75 Å", "O1, O3 and O4": "1 C at 1.15 to 1.21 Å", "O2": "1 H at 1.08 Å, 1 C at 1.42 Å and 1 Fe at 2.11 Å (C–O–Fe 112°)", "S": "1 C at 1.75 Å and 1 Fe at 2.35 Å (C–S–Fe 107°)"}, "lowest_mixture_of_other_formulas": [{"formula": "C", "share_of_atoms": 0.416}, {"formula": "NH3·H2O", "space_group": "Pbca", "share_of_atoms": 0.276, "formation_energy_eV_per_atom": -0.675}, {"formula": "H2O", "space_group": "R-3", "share_of_atoms": 0.145, "formation_energy_eV_per_atom": -1.067, "structure_is_from": "the Materials Project"}, {"formula": "NH4FeS2", "space_group": "C2/m", "share_of_atoms": 0.105, "formation_energy_eV_per_atom": -0.474, "structure_is_from": "our own calculations"}, {"formula": "Fe3O4", "space_group": "Fd-3m", "share_of_atoms": 0.031, "formation_energy_eV_per_atom": -1.677, "structure_is_from": "the Materials Project"}, {"formula": "CH4", "space_group": "I-43m", "share_of_atoms": 0.027, "formation_energy_eV_per_atom": -0.258, "structure_is_from": "the Materials Project"}], "energy_above_that_mixture_meV_per_atom": 234}, "measured": ["The calculation began from the structure of COD 4084640 (Song et al., Organometallics, 2014, doi:10.1021/om5009296)."], "notes_on_the_results": {"notes": ["DFT reaches this structure both by itself and after a learned potential has taken the relaxation's first steps. No distortion of lower symmetry was looked for, except any that an order of spins or orbitals brings, so the crystal may be unstable against one.", "Its volume ends 7% smaller than in the measured structure from which it began. The calculation leaves out thermal and zero-point expansion.", "The strongest bonds, judged by their lengths, form separate FeC₁₆O₄N₂H₁₄S groups, and the shortest contact between those is H–H at 2.28 Å. Between atoms other than H it is O–O at 2.93 Å.", "The formation energy is relative to N₂ molecules, H₂ molecules, ferromagnetic bcc Fe, graphite, O₂ molecules and orthorhombic S₈.", "No moments survive from a start with parallel spins.", "The band gap is indirect, from the zone-boundary point k = (0.5, 0, 0) to the zone-boundary point k = (0, 0, 0.5). The least direct gap lies at the zone-boundary point k = (0, 0, 0.5). Here k is in the reciprocal axes of the conventional cell."]}, "run_times": {"relaxation_and_ground_state": ["The learned potential PET-OMat, first guess at the structure, which DFT may not use (76 atoms): 54 s on 4 vCPUs (AMD EPYC).", "r²SCAN+rVV10 single point, 2 runs (76 atoms, 12 k-points, spin-polarised): 28 to 34 s each on 16 vCPUs (Intel Xeon).", "r²SCAN+rVV10 relaxation, 6 runs (76 atoms): from 12 s (12 k-points, 2 steps) to 1.9 min (12 k-points, 15 steps) on 16 vCPUs (Intel Xeon), summing to 5.1 min.", "r²SCAN+rVV10 single point with band energies, 2 runs (76 atoms, 12 k-points): 22 s (bands at 22 k-points) and 34 s (bands at 65 k-points) on 16 vCPUs (Intel Xeon).", "Together these used 1.9 vCPU-hours."]}}